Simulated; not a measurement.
{"series": "the reactions of one bond (at C153–C169, one of the stack's own C–C bonds) in a stack of SiO₂ on the polar faces of 4H-SiC (model 4), by the reagent", "what_changes": "the reagent", "about": "These values are gathered from the members' own records, and the series may have further members that aren't given here. A pair of members is compared in the methods that have both. The methods disagree on it if two put it in opposite orders, each by more than any stated margin, and it's otherwise too close to tell if one is within that margin. Signs are counted likewise. A percentage is null where the mean size is within the margin. Agreement between methods doesn't show that they're right.", "quantities": [{"quantity": "the barrier from the start, in eV", "methods_and_checks": ["Plane-wave PAW DFT, with waves that fade out about a cutoff of 510 eV and end at 561, the one k-point (¼, ¼, ¼) and 0.01 eV of Gaussian smearing. A learned potential proposed each route, and r²SCAN and HSE06 each relaxed its ends and its elastic band, unless a member's note says otherwise. The other hybrids are single points on HSE06's path, and the other functionals on r²SCAN's. Each member has its own lowest route, so the partner atoms can differ, as well as what the series changes. A route has a start and an end. Each is this route's own local minimum, with the reactants or the products side by side, and their lowest form can lie well under it. Against 10 measured activation energies of H₂'s reaction with dangling bonds and of the H's loss, with zero-point terms, HSE06 was 0.35 eV off on average (16% of their size). That missed our marks, but beat predicting no change between like cases. The others' mean misses were: HISS 0.36 eV (17%), r²SCAN 0.39 eV (18%). At the Si and Ge of a channel, its barriers counted from H₂ in the gas were on average 0.33 eV too low (21%), and its energies to free an H atom 0.48 eV too high (18%). Some of the measured barriers count from H₂ dissolved in the oxide, which could move that first error by 0.1 eV (6%) either way. Those are all in Si, SiGe, SiC or SiO₂, and no other material's, passivant's or step's energy was checked."], "members": [{"member": "H₂", "note": "The step is C–C + H₂ → C–H + H–C.", "HSE06": 3.42, "HISS": 3.53, "r²SCAN": 3.3, "r²SCAN+rVV10": 3.31, "RPBE": 3.33}, {"member": "H₂O", "note": "The step is C–C + H₂O → C–OH + H–C.", "HSE06": 3.34, "HISS": 3.44, "r²SCAN": 3.17, "r²SCAN+rVV10": 3.18, "RPBE": 3.24}], "agreement": {"margin": 0.05, "all methods": {"on_each_member's_sign": {"agree": 2, "disagree": 0}, "on_each_pair's_order": {"agree": 1, "disagree": 0}}, "HISS against HSE06": {"on_each_member's_sign": {"agree": 2, "disagree": 0}, "on_each_pair's_order": {"agree": 1, "disagree": 0}, "mean_difference": 0.105, "mean_absolute_difference_as_percent_of_the_mean_size": 3.1, "mean_absolute_difference_in_changes_between_members_as_percent_of_their_mean_size": 12.5}, "r²SCAN against HSE06": {"on_each_member's_sign": {"agree": 2, "disagree": 0}, "on_each_pair's_order": {"agree": 1, "disagree": 0}, "mean_difference": -0.145, "mean_absolute_difference_as_percent_of_the_mean_size": 4.3, "mean_absolute_difference_in_changes_between_members_as_percent_of_their_mean_size": 62.5}, "r²SCAN+rVV10 against HSE06": {"on_each_member's_sign": {"agree": 2, "disagree": 0}, "on_each_pair's_order": {"agree": 1, "disagree": 0}, "mean_difference": -0.135, "mean_absolute_difference_as_percent_of_the_mean_size": 4.0, "mean_absolute_difference_in_changes_between_members_as_percent_of_their_mean_size": 62.5}, "RPBE against HSE06": {"on_each_member's_sign": {"agree": 2, "disagree": 0}, "on_each_pair's_order": {"agree": 1, "disagree": 0}, "mean_difference": -0.095, "mean_absolute_difference_as_percent_of_the_mean_size": 2.8, "mean_absolute_difference_in_changes_between_members_as_percent_of_their_mean_size": 12.5}}}, {"quantity": "the reverse barrier, in eV", "methods_and_checks": ["Plane-wave PAW DFT, with waves that fade out about a cutoff of 510 eV and end at 561, the one k-point (¼, ¼, ¼) and 0.01 eV of Gaussian smearing. A learned potential proposed each route, and r²SCAN and HSE06 each relaxed its ends and its elastic band, unless a member's note says otherwise. The other hybrids are single points on HSE06's path, and the other functionals on r²SCAN's. Each member has its own lowest route, so the partner atoms can differ, as well as what the series changes. A route has a start and an end. Each is this route's own local minimum, with the reactants or the products side by side, and their lowest form can lie well under it. Against 10 measured activation energies of H₂'s reaction with dangling bonds and of the H's loss, with zero-point terms, HSE06 was 0.35 eV off on average (16% of their size). That missed our marks, but beat predicting no change between like cases. The others' mean misses were: HISS 0.36 eV (17%), r²SCAN 0.39 eV (18%). At the Si and Ge of a channel, its barriers counted from H₂ in the gas were on average 0.33 eV too low (21%), and its energies to free an H atom 0.48 eV too high (18%). Some of the measured barriers count from H₂ dissolved in the oxide, which could move that first error by 0.1 eV (6%) either way. Those are all in Si, SiGe, SiC or SiO₂, and no other material's, passivant's or step's energy was checked."], "members": [{"member": "H₂", "note": "The step is C–C + H₂ → C–H + H–C.", "HSE06": 3.75, "HISS": 4.03, "r²SCAN": 3.53, "r²SCAN+rVV10": 3.49, "RPBE": 3.36}, {"member": "H₂O", "note": "The step is C–C + H₂O → C–OH + H–C.", "HSE06": 2.19, "HISS": 2.41, "r²SCAN": 1.95, "r²SCAN+rVV10": 1.93, "RPBE": 1.87}], "agreement": {"margin": 0.05, "all methods": {"on_each_member's_sign": {"agree": 2, "disagree": 0}, "on_each_pair's_order": {"agree": 1, "disagree": 0}}, "HISS against HSE06": {"on_each_member's_sign": {"agree": 2, "disagree": 0}, "on_each_pair's_order": {"agree": 1, "disagree": 0}, "mean_difference": 0.25, "mean_absolute_difference_as_percent_of_the_mean_size": 8.4, "mean_absolute_difference_in_changes_between_members_as_percent_of_their_mean_size": 3.8}, "r²SCAN against HSE06": {"on_each_member's_sign": {"agree": 2, "disagree": 0}, "on_each_pair's_order": {"agree": 1, "disagree": 0}, "mean_difference": -0.23, "mean_absolute_difference_as_percent_of_the_mean_size": 7.7, "mean_absolute_difference_in_changes_between_members_as_percent_of_their_mean_size": 1.3}, "r²SCAN+rVV10 against HSE06": {"on_each_member's_sign": {"agree": 2, "disagree": 0}, "on_each_pair's_order": {"agree": 1, "disagree": 0}, "mean_difference": -0.26, "mean_absolute_difference_as_percent_of_the_mean_size": 8.8, "mean_absolute_difference_in_changes_between_members_as_percent_of_their_mean_size": 0.0}, "RPBE against HSE06": {"on_each_member's_sign": {"agree": 2, "disagree": 0}, "on_each_pair's_order": {"agree": 1, "disagree": 0}, "mean_difference": -0.355, "mean_absolute_difference_as_percent_of_the_mean_size": 12.0, "mean_absolute_difference_in_changes_between_members_as_percent_of_their_mean_size": 4.5}}}, {"quantity": "the reaction energy, in eV", "methods_and_checks": ["Plane-wave PAW DFT, with waves that fade out about a cutoff of 510 eV and end at 561, the one k-point (¼, ¼, ¼) and 0.01 eV of Gaussian smearing. A learned potential proposed each route, and r²SCAN and HSE06 each relaxed its ends and its elastic band, unless a member's note says otherwise. The other hybrids are single points on HSE06's path, and the other functionals on r²SCAN's. Each member has its own lowest route, so the partner atoms can differ, as well as what the series changes. A route has a start and an end. Each is this route's own local minimum, with the reactants or the products side by side, and their lowest form can lie well under it. Against 10 measured activation energies of H₂'s reaction with dangling bonds and of the H's loss, with zero-point terms, HSE06 was 0.35 eV off on average (16% of their size). That missed our marks, but beat predicting no change between like cases. The others' mean misses were: HISS 0.36 eV (17%), r²SCAN 0.39 eV (18%). At the Si and Ge of a channel, its barriers counted from H₂ in the gas were on average 0.33 eV too low (21%), and its energies to free an H atom 0.48 eV too high (18%). Some of the measured barriers count from H₂ dissolved in the oxide, which could move that first error by 0.1 eV (6%) either way. Those are all in Si, SiGe, SiC or SiO₂, and no other material's, passivant's or step's energy was checked."], "members": [{"member": "H₂", "note": "The step is C–C + H₂ → C–H + H–C.", "HSE06": -0.33, "HISS": -0.5, "r²SCAN": -0.23, "r²SCAN+rVV10": -0.18, "RPBE": -0.04}, {"member": "H₂O", "note": "The step is C–C + H₂O → C–OH + H–C.", "HSE06": 1.15, "HISS": 1.03, "r²SCAN": 1.22, "r²SCAN+rVV10": 1.25, "RPBE": 1.37}], "agreement": {"margin": 0.05, "all methods": {"on_each_member's_sign": {"agree": 1, "disagree": 0, "too_close_to_tell": 1}, "on_each_pair's_order": {"agree": 1, "disagree": 0}}, "HISS against HSE06": {"on_each_member's_sign": {"agree": 2, "disagree": 0}, "on_each_pair's_order": {"agree": 1, "disagree": 0}, "mean_difference": -0.145, "mean_absolute_difference_as_percent_of_the_mean_size": 19.6, "mean_absolute_difference_in_changes_between_members_as_percent_of_their_mean_size": 3.4}, "r²SCAN against HSE06": {"on_each_member's_sign": {"agree": 2, "disagree": 0}, "on_each_pair's_order": {"agree": 1, "disagree": 0}, "mean_difference": 0.085, "mean_absolute_difference_as_percent_of_the_mean_size": 11.5, "mean_absolute_difference_in_changes_between_members_as_percent_of_their_mean_size": 2.0}, "r²SCAN+rVV10 against HSE06": {"on_each_member's_sign": {"agree": 2, "disagree": 0}, "on_each_pair's_order": {"agree": 1, "disagree": 0}, "mean_difference": 0.125, "mean_absolute_difference_as_percent_of_the_mean_size": 16.9, "mean_absolute_difference_in_changes_between_members_as_percent_of_their_mean_size": 3.4}, "RPBE against HSE06": {"on_each_member's_sign": {"agree": 1, "disagree": 0, "too_close_to_tell": 1}, "on_each_pair's_order": {"agree": 1, "disagree": 0}, "mean_difference": 0.255, "mean_absolute_difference_as_percent_of_the_mean_size": 34.5, "mean_absolute_difference_in_changes_between_members_as_percent_of_their_mean_size": 4.7}}}, {"quantity": "the top's height over the separated reactants, with the site neutral, any molecule in the gas and any carrier at the band edge of 4H-SiC, in eV", "methods_and_checks": ["Plane-wave PAW DFT, with waves that fade out about a cutoff of 510 eV and end at 561, the one k-point (¼, ¼, ¼) and 0.01 eV of Gaussian smearing. A learned potential proposed each route, and r²SCAN and HSE06 each relaxed its ends and its elastic band, unless a member's note says otherwise. The other hybrids are single points on HSE06's path, and the other functionals on r²SCAN's. Each member has its own lowest route, so the partner atoms can differ, as well as what the series changes. A route has a start and an end. Each is this route's own local minimum, with the reactants or the products side by side, and their lowest form can lie well under it. Against 10 measured activation energies of H₂'s reaction with dangling bonds and of the H's loss, with zero-point terms, HSE06 was 0.35 eV off on average (16% of their size). That missed our marks, but beat predicting no change between like cases. The others' mean misses were: HISS 0.36 eV (17%), r²SCAN 0.39 eV (18%). At the Si and Ge of a channel, its barriers counted from H₂ in the gas were on average 0.33 eV too low (21%), and its energies to free an H atom 0.48 eV too high (18%). Some of the measured barriers count from H₂ dissolved in the oxide, which could move that first error by 0.1 eV (6%) either way. Those are all in Si, SiGe, SiC or SiO₂, and no other material's, passivant's or step's energy was checked."], "members": [{"member": "H₂", "note": "The step is C–C + H₂ → C–H + H–C.", "HSE06": 3.65, "HISS": 3.71, "r²SCAN": 3.44, "r²SCAN+rVV10": 3.34, "RPBE": 3.83}, {"member": "H₂O", "note": "The step is C–C + H₂O → C–OH + H–C.", "HSE06": 3.63, "HISS": 3.65, "r²SCAN": 3.2, "r²SCAN+rVV10": 2.96, "RPBE": 4.04}], "agreement": {"margin": 0.05, "all methods": {"on_each_member's_sign": {"agree": 2, "disagree": 0}, "on_each_pair's_order": {"agree": 0, "disagree": 1}}, "HISS against HSE06": {"on_each_member's_sign": {"agree": 2, "disagree": 0}, "on_each_pair's_order": {"agree": 0, "disagree": 0, "too_close_to_tell": 1}, "mean_difference": 0.04, "mean_absolute_difference_as_percent_of_the_mean_size": 1.1, "mean_absolute_difference_in_changes_between_members_as_percent_of_their_mean_size": null}, "r²SCAN against HSE06": {"on_each_member's_sign": {"agree": 2, "disagree": 0}, "on_each_pair's_order": {"agree": 0, "disagree": 0, "too_close_to_tell": 1}, "mean_difference": -0.32, "mean_absolute_difference_as_percent_of_the_mean_size": 8.8, "mean_absolute_difference_in_changes_between_members_as_percent_of_their_mean_size": null}, "r²SCAN+rVV10 against HSE06": {"on_each_member's_sign": {"agree": 2, "disagree": 0}, "on_each_pair's_order": {"agree": 0, "disagree": 0, "too_close_to_tell": 1}, "mean_difference": -0.49, "mean_absolute_difference_as_percent_of_the_mean_size": 13.5, "mean_absolute_difference_in_changes_between_members_as_percent_of_their_mean_size": null}, "RPBE against HSE06": {"on_each_member's_sign": {"agree": 2, "disagree": 0}, "on_each_pair's_order": {"agree": 0, "disagree": 0, "too_close_to_tell": 1}, "mean_difference": 0.295, "mean_absolute_difference_as_percent_of_the_mean_size": 8.1, "mean_absolute_difference_in_changes_between_members_as_percent_of_their_mean_size": null}}}]}